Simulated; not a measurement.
{"formula": "Nd2Ni2In", "space_group": "P4/mbm", "property": "Bader charges", "method": {"name": "r²SCAN, with Bader's analysis of the density", "program": "our DFT code", "known_error": "In our tests on ten compounds of lanthanides with 4f in the core, our DFT code's charge on the lanthanide was 0.03 to 0.08 e higher than VASP's, and no other element's differed by more."}, "notes": ["A Bader charge is not an oxidation state: in a salt it's usually smaller, and in an alloy it also counts how the atoms share the space.", "Our own script averages the atoms' charges, and gives any maximum of the density on a bond between two like atoms of a non-metal or metalloid to those atoms.", "Electrons between the atoms, as in an electride, count as an atom's unless the density has a maximum there.", "The remaining notes are on the crystal's structure and ground state.", "A real form can lie above another if it is made at high pressure or temperature. DFT can also misrank two forms, as r²SCAN puts rutile above anatase, and hcp Co above bcc.", "Nd is calculated as trivalent, with its 4f electrons held in the core, so their moment and levels are left out. Its PAW file is pslibrary's, regenerated with an added f projector that was set by agreement with VASP."], "structure": {"cell": {"a": 7.509, "c": 3.814}, "sites": [["Nd", "4g", 0.1784, 0.6784, 0], ["Ni", "4h", 0.3844, 0.8844, 0.5], ["In", "2b", 0, 0, 0.5]], "relaxed_in": "r²SCAN", "starting_structure": "a calculated one from the Materials Project"}, "values": {"mean_charges_e": {"Nd": 1.31, "Ni": -0.98, "In": -0.66}, "mean_basin_volumes_Å3": {"Nd": 20.4, "Ni": 19.5, "In": 27.7}}, "ground_state": {"method": "r²SCAN", "program": "our DFT code", "energy_above_hull_meV_per_atom": 25, "magnetic_order_without_4f_moments": "none"}, "notes_on_the_results": {"notes": ["The remaining notes are on the crystal's structure and ground state.", "The crystal lies 25 meV per atom above another structure of this formula, one built by analogy with a form of Sm₂Ni₂In, in space group Cmmm."]}, "run_times": {"this_property": ["Our DFT code, r²SCAN single point with Bader charges (10 atoms, 400 k-points): 28 s on 4 vCPUs (AMD EPYC)."]}}